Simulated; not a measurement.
{"formula": "Ag3IrBr7", "space_group": "Cm", "property": "relaxed structure and formation energy", "method": {"name": "r²SCAN+rVV10", "program": "dft", "known_error": "On layered crystals in our tests, it missed measured formation enthalpies by 0.08 eV per atom and volumes by 1.9% on average. Its competing phases and elements may have used any of our builds. Put on one zero, their energies agreed within 0.13 meV per atom in nine of ten, but about one magnetic run in fifty ended in another state."}, "notes": ["The values with spin–orbit coupling rest on a further run, with no atom moved and the spins started along c. All the others leave it out.", "The hull is built from a list of measured and predicted phases of these elements, in the same method. Most of those were relaxed by a learned potential and then loosely by DFT, which in a few left the potential's cell as it was.", "In our tests the cohesive energies of 22 transition metals missed by 0.4 eV per atom on average, and a compound carries its elements' errors in proportion.", "The states at the Fermi level are averaged over about 0.1 eV.", "A label such as Ag1 counts that element's sites, in the structure's order.", "The formation energy is relative to fcc Ag, fcc Ir and solid Br₂.", "Our list of phases has no other structure of this formula, so none was compared.", "Without a U, r²SCAN+rVV10 can turn an insulating oxide or halide with moments into a metal.", "r²SCAN+rVV10 can give a metal moments that are too large, or that the real one lacks, and can choose the wrong order."], "caution": "Some of these results are doubtful; see the notes after them.", "values": {"formation_energy_eV_per_atom": -0.337, "energy_above_hull_meV_per_atom": 56, "cohesive_energy_eV_per_atom": 2.84, "band_gap_eV": 0.0, "states_at_fermi_level_per_eV_per_atom": 0.31, "unenhanced_sommerfeld_coefficient_mJ_per_K2_per_mol_of_atoms": 0.74, "density_g_per_cm3": 5.8, "volume_Å3_per_atom": 27.99, "magnetic_order": "ferromagnetic", "kind_of_order_is_decided_in_this_method": false, "net_moment_μB_per_formula_unit": 0.95, "formation_energy_with_spin_orbit_eV_per_atom": -0.336, "band_gap_with_spin_orbit_eV": 0.0, "states_at_fermi_level_with_spin_orbit_per_eV_per_atom": 0.43, "dimensions_of_bonding": 2, "is_polar": true, "nearest_neighbours_Å": {"Ir–Br": 2.47, "Ag–Br": 2.6}, "neighbours": {"Ag1": "5 Br (1 at 2.74, 2 at 2.76 and 2 at 2.96 Å) [distorted AgBr₅ square pyramid]", "Ag2": "5 Br at 2.60 to 2.90 Å", "Ir": "6 Br (3 at 2.47, 2 at 2.49 and 1 at 2.53 Å) [IrBr₆ octahedron]", "Br1, Br2, Br4 and Br5": "1 Ir at 2.47 to 2.53 Å and 2 Ag at 2.71 to 2.96 Å", "Br3": "3 Ag (2 at 2.60 and 1 at 2.74 Å)"}, "shortest_distances_of_other_pairs_Å": {"Ag–Ag": 3.41, "Ag–Ir": 3.89}, "lowest_mixture_of_other_formulas": [{"formula": "Ag3Br4", "space_group": "C2/m", "share_of_atoms": 0.636, "formation_energy_eV_per_atom": -0.397, "structure_is_by_analogy": true}, {"formula": "IrBr3", "space_group": "C2/m", "share_of_atoms": 0.364, "formation_energy_eV_per_atom": -0.386, "structure_is_from": "the Materials Project"}], "energy_above_that_mixture_meV_per_atom": 56}, "structure": {"cell": {"a": 12.181, "b": 7.951, "c": 7.003, "beta": 114.75}, "sites": [["Ag", "2a", 0, 0, 0], ["Ag", "4b", 0.0417, 0.2855, 0.4989], ["Ir", "2a", 0.5357, 0, 0.9932], ["Br", "2a", 0.3897, 0, 0.154], ["Br", "2a", 0.6762, 0, 0.81], ["Br", "2a", 0.9425, 0, 0.3381], ["Br", "4b", 0.1588, 0.2796, 0.238], ["Br", "4b", 0.4142, 0.2224, 0.7448]], "relaxed_in": "r²SCAN+rVV10", "before_relaxation": {"source": "a calculated one from the Alexandria database", "space_group": "Cm", "cell": {"a": 13.341, "b": 8.116, "c": 7.121, "beta": 113.92}, "sites": [["Ag", "2a", 0, 0, 0], ["Ag", "4b", 0.0371, 0.281, 0.4938], ["Ir", "2a", 0.5363, 0, 0.9929], ["Br", "2a", 0.4053, 0, 0.1599], ["Br", "2a", 0.6594, 0, 0.7967], ["Br", "2a", 0.9439, 0, 0.331], ["Br", "4b", 0.1487, 0.2828, 0.232], ["Br", "4b", 0.4258, 0.2227, 0.753]]}}, "notes_on_the_results": {"notes": ["DFT reaches this structure both by itself and after a learned potential has taken the relaxation's first steps. No distortion of lower symmetry was looked for, except any that an order of spins or orbitals brings, so the crystal may be unstable against one.", "Through its 5 Br, each Ag shares edges with 2 Ag and 2 Ir, and corners with 2 Ag (Ag–Br–Ag 105 to 122°). Through its 6 Br, Ir shares edges with 6 Ag.", "The strongest bonds, judged by their lengths, form layers, and the shortest contact between those is Ag–Br at 3.60 Å.", "The magnetic order is undecided, since a rougher run with opposed spins, which are slight within the atomic spheres, ended near or below parallel spins and wasn't followed up.", "Its Fermi level lies about 0.3 eV below a gap of about 1.5 eV, with 1 hole between them for every 11 atoms."]}, "run_times": {"relaxation_and_ground_state": ["The learned potential PET-MAD, first guess at the structure, which DFT may not use (11 atoms): 16 s on 4 vCPUs (AMD EPYC).", "r²SCAN+rVV10 single point, 3 runs (11 atoms): from 28 s (60 k-points, light settings) to 38 s (30 k-points, spin-polarised) on 4 vCPUs (Intel Xeon), summing to 1.7 min.", "r²SCAN+rVV10 single point, 9 runs (spin-polarised, light settings): from 10 s (11 atoms, 72 k-points) to 30 s (22 atoms, 32 k-points) on 16 vCPUs (Intel Xeon), summing to 2.4 min.", "r²SCAN+rVV10 relaxation, 6 runs (11 atoms): from 12 s (48 k-points, spin-polarised, 2 steps) to 95 s (120 k-points, spin-polarised, 4 steps) on 16 vCPUs, summing to 5.5 min.", "r²SCAN+rVV10 single point with band energies, 3 runs (11 atoms, 294 k-points, spin-polarised): from 45 s (bands at 47 k-points) to 1.9 min (bands at 224 k-points) on 16 vCPUs (Intel Xeon), summing to 3.6 min.", "r²SCAN+rVV10 single point with density of states (11 atoms, 60 k-points, 480-point k-mesh for the density of states, spin-polarised): 1.7 min on 16 vCPUs (Intel Xeon).", "r²SCAN+rVV10+SOC single point with density of states (11 atoms, 60 k-points, 480-point k-mesh for the density of states): 1.7 min on 16 vCPUs (Intel Xeon).", "Together these used 4.1 vCPU-hours."]}}